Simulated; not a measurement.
{"formula": "LaPdAgGe2", "space_group": "I-4m2", "property": "electric field gradients and quadrupole couplings", "method": {"name": "r²SCAN", "program": "dft", "known_error": "In our tests on 74 crystals, 83 quadrupole couplings of various elements lay typically 10% from the measured ones, and within 25% four times in five, though small ones can be far off."}, "notes": ["The gradients are for atoms at rest. Vzz is the tensor's principal value of largest size. A coupling is the size of eQVzz/h, for the isotope's tabulated quadrupole moment Q (Stone, IAEA, INDC(NDS)-0833, 2021)."], "caution": "Some of these results are doubtful; see the notes after them.", "structure": {"cell": {"a": 4.369, "c": 10.538}, "sites": [["La", "2a", 0, 0, 0], ["Pd", "2c", 0, 0.5, 0.25], ["Ag", "2d", 0, 0.5, 0.75], ["Ge", "4e", 0, 0, 0.3826]], "relaxed_in": "r²SCAN", "starting_structure": "a calculated one from the Alexandria database"}, "values": {"sites": {"La": {"Vzz_1e21_V_per_m2": 2.03, "asymmetry": 0.0, "Vzz_axis": "along c", "isotope": "139La", "quadrupole_coupling_size_MHz": 10.1, "highest_NQR_line_MHz": 2.17}, "Pd": {"Vzz_1e21_V_per_m2": null}, "Ag": {"Vzz_1e21_V_per_m2": null}, "Ge": {"Vzz_1e21_V_per_m2": 5.5, "asymmetry": 0.1, "isotope": "73Ge", "quadrupole_coupling_size_MHz": 26.1, "highest_NQR_line_MHz": 4.34}}}, "ground_state": {"method": "r²SCAN", "program": "dft", "energy_above_hull_meV_per_atom": 19, "magnetic_order": "none"}, "notes_on_the_results": {"notes": ["In 10²¹ V/m², Vzz comes out as +0.14 (asymmetry 0.00) at Pd and +0.06 (asymmetry 0.00) at Ag. That isn't given as a value, since it changes much with the k-points.", "At Ge, a coarser mesh of k-points may change the gradient by up to a quarter, or by 0.04 × 10²¹ V/m² where it is small."]}, "run_times": {"this_property": ["r²SCAN single point with electric field gradients, 2 runs (5 atoms): 34 s (1,944 k-points) and 54 s (4,000 k-points) on 4 vCPUs (AMD EPYC)."]}}